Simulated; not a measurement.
{"material": "amorphous Ti₀.₉La₀.₁O₁.₉₅ on GaN", "family": "amorphous insulators on GaN and silicon carbide", "design": {"channel": "GaN", "host": "Ti", "guest": "La", "share": 0.1, "nitrogen": 0}, "what": "one periodic stack of amorphous Ti₀.₉La₀.₁O₁.₉₅ and GaN(0001), with two interfaces", "formula": "Ga120La4Ti33H18N120O81", "method": "Quenched from the melt with the learned potential PET-MAD, and partly relaxed in r²SCAN with the channel's inner planes held. The barriers use this stack's line-up, HSE06 edges for the channel, and dielectric-dependent PBE0 edges for the vibrating glass. The channel is two mirrored halves, whose backs are capped with hydrogen and face each other across a gap.", "check_against_measurements": {"summary": "Barriers for holes were compared with 18 photoemission values from three groups, mostly of simple oxides on GaN. A change of insulator within one group's values was 0.63 eV off, against 1.03 eV for predicting no change, but among the metal oxides alone it was hardly better than predicting no change. Barriers for electrons failed the same check (1.6 eV off, no better than no change), and oxynitrides, the interface's own dipole and the other properties are unchecked.", "properties": {"barrier for holes": {"bar": "missed, with an error in a change of 0.63 eV, where 0.5 was allowed and predicting no change gives 1.03", "least_change_taken_as_resolved": "0.65 eV"}}, "failed": {"barrier for electrons": "an error in a change of 1.63 eV, against a bar of 0.50 and 1.60 for predicting no change"}}, "known_limit": "Against 12 measured cases on GaN and SiC, ten of this method's conduction edges were within about 0.8 eV, as often high as low. MgO's was about 3 eV too low, and that of an oxide of Al and Ti 1.5 eV too high. So a change in the barrier for electrons between insulators was no better than predicting none.", "caveats": ["By our own rule, a cell is partly crystallised if its cations' strongest Bragg peak is over half a perfect crystal's. Glassy ones have 0.15 to 0.4 of it, and some lie between.", "The hybrid's gaps of these glasses can miss those of real films by about 2 eV either way. Silica's is 9.9 eV against a measured 8.9 (Afanas'ev and Stesmans, 2000), and MgO's barriers on GaN are 2.3 eV for holes and 0.1 for electrons, against a measured 1.2 and 2.8 (Supardan and colleagues, 2019)."], "against_photoemission": "This very pair wasn't compared. In the check's TiO₂ on GaN, the insulator's conduction edge over the channel's valence edge is 0.53 eV above one group's measured value, and the barrier for holes is 0.34 eV above one group's measured value. This design may miss by another amount.", "quench_ps": 13.8, "partly_crystallised": false, "strongest_bragg_peak_of_the_cations": 0.257, "barriers_ev": {"electrons": 0.658, "holes": 0.938}, "r2scan_gap_at_one_k_point_ev": 2.364, "largest_force_left_ev_angstrom": 0.074, "structure_from_learned_potential": {"lattice_angstrom": [[9.567, 5.524, 0.0], [-9.567, 5.524, 0.0], [0.0, 0.0, 46.293]], "sites_fractional": [["Ga", 0.0004, 0.5026, 0.6038], ["Ga", 0.1654, 0.8356, 0.6039], ["Ga", 0.0024, 0.0037, 0.6041], ["Ga", 0.1651, 0.3352, 0.6052], ["Ga", 0.3331, 0.6709, 0.6044], ["Ga", 0.3344, 0.1685, 0.6065], ["Ga", 0.4975, 0.5028, 0.6083], ["Ga", 0.6697, 0.8358, 0.6044], ["Ga", 0.4979, 0.0008, 0.6056], ["Ga", 0.6675, 0.3319, 0.6077], ["Ga", 0.8331, 0.6688, 0.6054], ["Ga", 0.8364, 0.1695, 0.6063], ["N", 0.166, 0.6687, 0.5909], ["N", 0.3326, 0.0025, 0.5912], ["N", 0.1699, 0.1712, 0.5919], ["N", 0.332, 0.5024, 0.592], ["N", 0.5021, 0.8359, 0.592], ["N", 0.5026, 0.3368, 0.594], ["N", 0.6643, 0.6646, 0.5922], ["N", 0.8363, 0.0055, 0.5913], ["N", 0.6673, 0.1663, 0.5928], ["N", 0.8298, 0.4998, 0.5923], ["N", 0.9989, 0.8352, 0.5909], ["N", 0.0001, 0.3359, 0.5912], ["Ga", 0.1666, 0.6668, 0.5492], ["Ga", 0.3334, 0.0007, 0.5496], ["Ga", 0.1677, 0.1675, 0.5499], ["Ga", 0.3335, 0.5001, 0.5501], ["Ga", 0.5004, 0.8339, 0.5498], ["Ga", 0.5007, 0.3342, 0.551], ["Ga", 0.6659, 0.6655, 0.5502], ["Ga", 0.8339, 0.0013, 0.5496], ["Ga", 0.667, 0.1668, 0.5504], ["Ga", 0.832, 0.4996, 0.5501], ["Ga", 0.9997, 0.8334, 0.5493], ["Ga", 0.0001, 0.3332, 0.5496], ["N", 0.0, 0.5, 0.5362], ["N", 0.1667, 0.8333, 0.5362], ["N", 0.0, 0.0, 0.5362], ["N", 0.1667, 0.3333, 0.5362], ["N", 0.3333, 0.6667, 0.5362], ["N", 0.3333, 0.1667, 0.5362], ["N", 0.5, 0.5, 0.5362], ["N", 0.6667, 0.8333, 0.5362], ["N", 0.5, 0.0, 0.5362], ["N", 0.6667, 0.3333, 0.5362], ["N", 0.8333, 0.6667, 0.5362], ["N", 0.8333, 0.1667, 0.5362], ["Ga", 0.0, 0.5, 0.4939], ["Ga", 0.1667, 0.8333, 0.4939], ["Ga", 0.0, 0.0, 0.4939], ["Ga", 0.1667, 0.3333, 0.4939], ["Ga", 0.3333, 0.6667, 0.4939], ["Ga", 0.3333, 0.1667, 0.4939], ["Ga", 0.5, 0.5, 0.4939], ["Ga", 0.6667, 0.8333, 0.4939], ["Ga", 0.5, 0.0, 0.4939], ["Ga", 0.6667, 0.3333, 0.4939], ["Ga", 0.8333, 0.6667, 0.4939], ["Ga", 0.8333, 0.1667, 0.4939], ["N", 0.1667, 0.6667, 0.4801], ["N", 0.3333, 1.0, 0.4801], ["N", 0.1667, 0.1667, 0.4801], ["N", 0.3333, 0.5, 0.4801], ["N", 0.5, 0.8333, 0.4801], ["N", 0.5, 0.3333, 0.4801], ["N", 0.6667, 0.6667, 0.4801], ["N", 0.8333, 1.0, 0.4801], ["N", 0.6667, 0.1667, 0.4801], ["N", 0.8333, 0.5, 0.4801], ["N", 0.0, 0.8333, 0.4801], ["N", 1.0, 0.3333, 0.4801], ["Ga", 0.1667, 0.6667, 0.4378], ["Ga", 0.3333, 1.0, 0.4378], ["Ga", 0.1667, 0.1667, 0.4378], ["Ga", 0.3333, 0.5, 0.4378], ["Ga", 0.5, 0.8333, 0.4378], ["Ga", 0.5, 0.3333, 0.4378], ["Ga", 0.6667, 0.6667, 0.4378], ["Ga", 0.8333, 1.0, 0.4378], ["Ga", 0.6667, 0.1667, 0.4378], ["Ga", 0.8333, 0.5, 0.4378], ["Ga", 0.0, 0.8333, 0.4378], ["Ga", 1.0, 0.3333, 0.4378], ["N", 0.0, 0.5, 0.424], ["N", 0.1667, 0.8333, 0.424], ["N", 0.0, 0.0, 0.424], ["N", 0.1667, 0.3333, 0.424], ["N", 0.3333, 0.6667, 0.424], ["N", 0.3333, 0.1667, 0.424], ["N", 0.5, 0.5, 0.424], ["N", 0.6667, 0.8333, 0.424], ["N", 0.5, 0.0, 0.424], ["N", 0.6667, 0.3333, 0.424], ["N", 0.8333, 0.6667, 0.424], ["N", 0.8333, 0.1667, 0.424], ["Ga", 0.0, 0.5, 0.3817], ["Ga", 0.1667, 0.8333, 0.3817], ["Ga", 0.0, 0.0, 0.3817], ["Ga", 0.1667, 0.3333, 0.3817], ["Ga", 0.3333, 0.6667, 0.3817], ["Ga", 0.3333, 0.1667, 0.3817], ["Ga", 0.5, 0.5, 0.3817], ["Ga", 0.6667, 0.8333, 0.3817], ["Ga", 0.5, 0.0, 0.3817], ["Ga", 0.6667, 0.3333, 0.3817], ["Ga", 0.8333, 0.6667, 0.3817], ["Ga", 0.8333, 0.1667, 0.3817], ["N", 0.1667, 0.6667, 0.3679], ["N", 0.3333, 1.0, 0.3679], ["N", 0.1667, 0.1667, 0.3679], ["N", 0.3333, 0.5, 0.3679], ["N", 0.5, 0.8333, 0.3679], ["N", 0.5, 0.3333, 0.3679], ["N", 0.6667, 0.6667, 0.3679], ["N", 0.8333, 1.0, 0.3679], ["N", 0.6667, 0.1667, 0.3679], ["N", 0.8333, 0.5, 0.3679], ["N", 0.0, 0.8333, 0.3679], ["N", 1.0, 0.3333, 0.3679], ["H", 0.3333, 1.0, 0.3458], ["H", 0.1667, 0.1667, 0.3458], ["H", 0.3333, 0.5, 0.3458], ["H", 0.5, 0.8333, 0.3458], ["H", 0.6667, 0.6667, 0.3458], ["H", 0.6667, 0.1667, 0.3458], ["H", 0.8333, 0.5, 0.3458], ["H", 0.0, 0.8333, 0.3458], ["H", 1.0, 0.3333, 0.3458], ["Ga", 0.9983, 0.5019, 0.0005], ["Ga", 0.1657, 0.8322, 0.0004], ["Ga", 0.0007, 0.9991, 0.9997], ["Ga", 0.1659, 0.3319, 0.0017], ["Ga", 0.332, 0.6653, 0.0004], ["Ga", 0.3331, 0.1658, 0.0001], ["Ga", 0.498, 0.498, 0.9992], ["Ga", 0.666, 0.8316, 0.0015], ["Ga", 0.4992, 0.996, 0.0012], ["Ga", 0.6634, 0.3296, 0.9998], ["Ga", 0.827, 0.6616, 0.0002], ["Ga", 0.8297, 0.1642, 0.9976], ["N", 0.1668, 0.6669, 0.0142], ["N", 0.332, 0.9991, 0.0136], ["N", 0.166, 0.1647, 0.0145], ["N", 0.3335, 0.4997, 0.014], ["N", 0.4992, 0.8304, 0.0152], ["N", 0.4968, 0.3325, 0.014], ["N", 0.6634, 0.6627, 0.0138], ["N", 0.8343, 0.0005, 0.0128], ["N", 0.6665, 0.1633, 0.014], ["N", 0.8294, 0.4975, 0.0141], ["N", 0.9952, 0.8289, 0.0136], ["N", 0.997, 0.3324, 0.0123], ["Ga", 0.1671, 0.6669, 0.0562], ["Ga", 0.3334, 0.0001, 0.056], ["Ga", 0.1669, 0.1662, 0.0563], ["Ga", 0.3342, 0.5005, 0.0561], ["Ga", 0.4998, 0.8329, 0.0566], ["Ga", 0.4997, 0.3334, 0.0559], ["Ga", 0.6661, 0.6657, 0.0561], ["Ga", 0.8339, 0.0008, 0.0555], ["Ga", 0.6672, 0.1663, 0.0558], ["Ga", 0.8325, 0.4995, 0.056], ["Ga", 0.9992, 0.8327, 0.0559], ["Ga", 0.999, 0.3328, 0.0555], ["N", 0.0, 0.5, 0.0699], ["N", 0.1667, 0.8333, 0.0699], ["N", 0.0, 0.0, 0.0699], ["N", 0.1667, 0.3333, 0.0699], ["N", 0.3333, 0.6667, 0.0699], ["N", 0.3333, 0.1667, 0.0699], ["N", 0.5, 0.5, 0.0699], ["N", 0.6667, 0.8333, 0.0699], ["N", 0.5, 0.0, 0.0699], ["N", 0.6667, 0.3333, 0.0699], ["N", 0.8333, 0.6667, 0.0699], ["N", 0.8333, 0.1667, 0.0699], ["Ga", 0.0, 0.5, 0.1122], ["Ga", 0.1667, 0.8333, 0.1122], ["Ga", 0.0, 0.0, 0.1122], ["Ga", 0.1667, 0.3333, 0.1122], ["Ga", 0.3333, 0.6667, 0.1122], ["Ga", 0.3333, 0.1667, 0.1122], ["Ga", 0.5, 0.5, 0.1122], ["Ga", 0.6667, 0.8333, 0.1122], ["Ga", 0.5, 0.0, 0.1122], ["Ga", 0.6667, 0.3333, 0.1122], ["Ga", 0.8333, 0.6667, 0.1122], ["Ga", 0.8333, 0.1667, 0.1122], ["N", 0.1667, 0.6667, 0.126], ["N", 0.3333, 1.0, 0.126], ["N", 0.1667, 0.1667, 0.126], ["N", 0.3333, 0.5, 0.126], ["N", 0.5, 0.8333, 0.126], ["N", 0.5, 0.3333, 0.126], ["N", 0.6667, 0.6667, 0.126], ["N", 0.8333, 1.0, 0.126], ["N", 0.6667, 0.1667, 0.126], ["N", 0.8333, 0.5, 0.126], ["N", 0.0, 0.8333, 0.126], ["N", 1.0, 0.3333, 0.126], ["Ga", 0.1667, 0.6667, 0.1683], ["Ga", 0.3333, 1.0, 0.1683], ["Ga", 0.1667, 0.1667, 0.1683], ["Ga", 0.3333, 0.5, 0.1683], ["Ga", 0.5, 0.8333, 0.1683], ["Ga", 0.5, 0.3333, 0.1683], ["Ga", 0.6667, 0.6667, 0.1683], ["Ga", 0.8333, 1.0, 0.1683], ["Ga", 0.6667, 0.1667, 0.1683], ["Ga", 0.8333, 0.5, 0.1683], ["Ga", 0.0, 0.8333, 0.1683], ["Ga", 1.0, 0.3333, 0.1683], ["N", 0.0, 0.5, 0.1821], ["N", 0.1667, 0.8333, 0.1821], ["N", 0.0, 0.0, 0.1821], ["N", 0.1667, 0.3333, 0.1821], ["N", 0.3333, 0.6667, 0.1821], ["N", 0.3333, 0.1667, 0.1821], ["N", 0.5, 0.5, 0.1821], ["N", 0.6667, 0.8333, 0.1821], ["N", 0.5, 0.0, 0.1821], ["N", 0.6667, 0.3333, 0.1821], ["N", 0.8333, 0.6667, 0.1821], ["N", 0.8333, 0.1667, 0.1821], ["Ga", 0.0, 0.5, 0.2244], ["Ga", 0.1667, 0.8333, 0.2244], ["Ga", 0.0, 0.0, 0.2244], ["Ga", 0.1667, 0.3333, 0.2244], ["Ga", 0.3333, 0.6667, 0.2244], ["Ga", 0.3333, 0.1667, 0.2244], ["Ga", 0.5, 0.5, 0.2244], ["Ga", 0.6667, 0.8333, 0.2244], ["Ga", 0.5, 0.0, 0.2244], ["Ga", 0.6667, 0.3333, 0.2244], ["Ga", 0.8333, 0.6667, 0.2244], ["Ga", 0.8333, 0.1667, 0.2244], ["N", 0.1667, 0.6667, 0.2382], ["N", 0.3333, 1.0, 0.2382], ["N", 0.1667, 0.1667, 0.2382], ["N", 0.3333, 0.5, 0.2382], ["N", 0.5, 0.8333, 0.2382], ["N", 0.5, 0.3333, 0.2382], ["N", 0.6667, 0.6667, 0.2382], ["N", 0.8333, 1.0, 0.2382], ["N", 0.6667, 0.1667, 0.2382], ["N", 0.8333, 0.5, 0.2382], ["N", 0.0, 0.8333, 0.2382], ["N", 1.0, 0.3333, 0.2382], ["H", 0.3333, 1.0, 0.2603], ["H", 0.1667, 0.1667, 0.2603], ["H", 0.3333, 0.5, 0.2603], ["H", 0.5, 0.8333, 0.2603], ["H", 0.6667, 0.6667, 0.2603], ["H", 0.6667, 0.1667, 0.2603], ["H", 0.8333, 0.5, 0.2603], ["H", 0.0, 0.8333, 0.2603], ["H", 1.0, 0.3333, 0.2603], ["Ti", 0.502, 0.8129, 0.9449], ["Ti", 0.3256, 0.8394, 0.6662], ["O", 0.8141, 0.6571, 0.9577], ["Ti", 0.5012, 0.1764, 0.6741], ["O", 0.5228, 0.5643, 0.7241], ["O", 0.198, 0.1656, 0.9142], ["O", 0.8834, 0.7116, 0.7946], ["O", 0.5267, 0.6926, 0.9141], ["O", 0.1614, 0.8238, 0.6437], ["Ti", 0.8686, 0.0213, 0.8474], ["O", 0.9235, 0.8851, 0.8534], ["O", 0.541, 0.1675, 0.8045], ["O", 0.3023, 0.9764, 0.9101], ["O", 0.4651, 0.5103, 0.6469], ["O", 0.6616, 0.462, 0.8115], ["O", 0.7743, 0.5726, 0.7402], ["Ti", 0.5185, 0.3141, 0.7955], ["O", 0.7182, 0.8477, 0.6421], ["O", 0.8965, 0.4133, 0.8581], ["O", 0.8168, 0.5973, 0.8603], ["La", 0.6746, 0.6806, 0.8278], ["O", 0.6758, 0.88, 0.8573], ["O", 0.9983, 0.551, 0.9625], ["Ti", 0.4356, 0.6088, 0.7534], ["Ti", 0.3249, 0.3296, 0.9424], ["O", 0.2179, 0.0922, 0.7564], ["O", 0.4407, 0.8354, 0.6937], ["O", 0.3294, 0.6821, 0.7471], ["O", 0.5109, 0.3418, 0.7568], ["O", 0.756, 0.2724, 0.9048], ["Ti", 0.9219, 0.2506, 0.7878], ["O", 0.9716, 0.3212, 0.6932], ["Ti", 0.8091, 0.4548, 0.889], ["O", 0.0775, 0.7743, 0.7488], ["O", 0.184, 0.4458, 0.8702], ["Ti", 0.8486, 0.8469, 0.6637], ["O", 0.0566, 0.1871, 0.8577], ["O", 0.4112, 0.9724, 0.8534], ["O", 0.2671, 0.9159, 0.7975], ["O", 0.32, 0.6753, 0.6448], ["O", 0.8846, 0.5132, 0.691], ["Ti", 0.5201, 0.9697, 0.7197], ["O", 0.0219, 0.8543, 0.686], ["O", 0.2972, 0.4281, 0.7597], ["O", 0.7656, 0.7449, 0.9025], ["O", 0.6277, 0.8988, 0.7368], ["Ti", 0.1452, 0.2755, 0.8922], ["O", 0.4919, 0.9662, 0.9618], ["La", 0.5282, 0.1497, 0.9302], ["O", 0.2656, 0.5009, 0.6975], ["Ti", 0.8969, 0.7369, 0.7568], ["O", 0.1443, 0.8376, 0.9603], ["O", 0.8614, 0.6969, 0.645], ["O", 0.8003, 0.9266, 0.8101], ["O", 0.6399, 0.3033, 0.962], ["Ti", 0.4382, 0.9868, 0.8148], ["O", 0.4638, 0.9868, 0.6446], ["O", 0.5351, 0.9065, 0.8019], ["Ti", 0.688, 0.865, 0.8953], ["Ti", 0.1506, 0.9992, 0.9361], ["Ti", 0.9485, 0.7704, 0.8774], ["O", 0.498, 0.4834, 0.9574], ["O", 0.5797, 0.7045, 0.7807], ["Ti", 0.0163, 0.3458, 0.8483], ["O", 0.3288, 0.7314, 0.8902], ["O", 0.8738, 0.0251, 0.6898], ["O", 0.1596, 0.3461, 0.6456], ["O", 0.15, 0.1648, 0.6882], ["O", 0.8746, 0.2049, 0.6455], ["O", 0.1095, 0.7838, 0.8626], ["O", 0.058, 0.2103, 0.7795], ["O", 0.0117, 0.2851, 0.9111], ["O", 0.3468, 0.6777, 0.9609], ["O", 0.676, 0.3017, 0.648], ["Ti", 0.3671, 0.5852, 0.8848], ["O", 0.4712, 0.6013, 0.8558], ["Ti", 0.8575, 0.3682, 0.6674], ["O", 0.7438, 0.7589, 0.6965], ["O", 0.1596, 0.7021, 0.6899], ["Ti", 0.3129, 0.5113, 0.6619], ["Ti", 0.7802, 0.9019, 0.7188], ["O", 0.532, 0.3245, 0.695], ["Ti", 0.2351, 0.2529, 0.7736], ["O", 0.867, 0.8859, 0.7502], ["La", 0.9099, 0.5346, 0.8136], ["Ti", 0.5959, 0.4548, 0.7259], ["Ti", 0.0086, 0.6891, 0.6716], ["Ti", 0.8264, 0.1593, 0.9193], ["O", 0.6568, 0.4701, 0.9094], ["O", 0.8567, 0.0342, 0.893], ["O", 0.8245, 0.1573, 0.9574], ["Ti", 0.2831, 0.8627, 0.8803], ["O", 0.9279, 0.4007, 0.77], ["O", 0.0176, 0.0116, 0.6442], ["O", 0.6093, 0.1276, 0.6972], ["O", 0.9796, 0.5062, 0.6435], ["O", 0.404, 0.9828, 0.7448], ["O", 0.8652, 0.1784, 0.8286], ["La", 0.1115, 0.5354, 0.728], ["Ti", 0.2372, 0.9405, 0.76], ["O", 0.6462, 0.8081, 0.9619], ["O", 0.3361, 0.1579, 0.6462], ["Ti", 0.6798, 0.9166, 0.7821], ["O", 0.0248, 0.8473, 0.9143], ["O", 0.6256, 0.9734, 0.9152], ["Ti", 0.988, 0.6816, 0.9433], ["O", 0.9527, 0.5911, 0.9068], ["O", 0.3297, 0.1663, 0.9588], ["O", 0.0324, 0.0077, 0.9606], ["O", 0.3441, 0.281, 0.8055], ["O", 0.1988, 0.3376, 0.9624], ["Ti", 0.0066, 0.2025, 0.6727], ["O", 0.3314, 0.4202, 0.9073], ["Ti", 0.6572, 0.6077, 0.9299], ["O", 0.3252, 0.01, 0.6875], ["O", 0.0637, 0.4287, 0.8153], ["O", 0.7725, 0.1027, 0.7712], ["Ti", 0.1774, 0.0379, 0.6715]]}, "structure_after_r2scan": {"lattice_angstrom": [[9.567, 5.524, 0.0], [-9.567, 5.524, 0.0], [0.0, 0.0, 46.293]], "sites_fractional": [["Ga", 0.0008, 0.5021, 0.604], ["Ga", 0.166, 0.8353, 0.6043], ["Ga", 0.0026, 0.0029, 0.6045], ["Ga", 0.1654, 0.3346, 0.6053], ["Ga", 0.3333, 0.6704, 0.6047], ["Ga", 0.335, 0.1678, 0.6068], ["Ga", 0.4984, 0.5024, 0.6084], ["Ga", 0.6702, 0.8353, 0.6049], ["Ga", 0.4982, 0.0001, 0.6061], ["Ga", 0.668, 0.3312, 0.6078], ["Ga", 0.8336, 0.6681, 0.6056], ["Ga", 0.8367, 0.1689, 0.6065], ["N", 0.1665, 0.6685, 0.5912], ["N", 0.3333, 0.0019, 0.5915], ["N", 0.1704, 0.1705, 0.5922], ["N", 0.3325, 0.502, 0.5922], ["N", 0.5025, 0.8353, 0.5924], ["N", 0.503, 0.3362, 0.5942], ["N", 0.6653, 0.6646, 0.5924], ["N", 0.8367, 0.0047, 0.5916], ["N", 0.6676, 0.1657, 0.593], ["N", 0.8304, 0.4992, 0.5925], ["N", 0.9995, 0.8347, 0.5912], ["N", 0.0006, 0.3356, 0.5914], ["Ga", 0.1668, 0.6669, 0.5494], ["Ga", 0.3335, 0.0006, 0.5498], ["Ga", 0.1677, 0.1674, 0.55], ["Ga", 0.3336, 0.5002, 0.5502], ["Ga", 0.5005, 0.834, 0.55], ["Ga", 0.5008, 0.3342, 0.5512], ["Ga", 0.666, 0.6656, 0.5503], ["Ga", 0.8339, 0.0012, 0.5498], ["Ga", 0.667, 0.1666, 0.5505], ["Ga", 0.8321, 0.4996, 0.5502], ["Ga", 0.9998, 0.8334, 0.5496], ["Ga", 0.0001, 0.3333, 0.5497], ["N", 0.0, 0.5, 0.5362], ["N", 0.1667, 0.8333, 0.5362], ["N", 0.0, 0.0, 0.5362], ["N", 0.1667, 0.3333, 0.5362], ["N", 0.3333, 0.6667, 0.5362], ["N", 0.3333, 0.1667, 0.5362], ["N", 0.5, 0.5, 0.5362], ["N", 0.6667, 0.8333, 0.5362], ["N", 0.5, 0.0, 0.5362], ["N", 0.6667, 0.3333, 0.5362], ["N", 0.8333, 0.6667, 0.5362], ["N", 0.8333, 0.1667, 0.5362], ["Ga", 0.0, 0.5, 0.4939], ["Ga", 0.1667, 0.8333, 0.4939], ["Ga", 0.0, 0.0, 0.4939], ["Ga", 0.1667, 0.3333, 0.4939], ["Ga", 0.3333, 0.6667, 0.4939], ["Ga", 0.3333, 0.1667, 0.4939], ["Ga", 0.5, 0.5, 0.4939], ["Ga", 0.6667, 0.8333, 0.4939], ["Ga", 0.5, 0.0, 0.4939], ["Ga", 0.6667, 0.3333, 0.4939], ["Ga", 0.8333, 0.6667, 0.4939], ["Ga", 0.8333, 0.1667, 0.4939], ["N", 0.1667, 0.6667, 0.4801], ["N", 0.3333, 1.0, 0.4801], ["N", 0.1667, 0.1667, 0.4801], ["N", 0.3333, 0.5, 0.4801], ["N", 0.5, 0.8333, 0.4801], ["N", 0.5, 0.3333, 0.4801], ["N", 0.6667, 0.6667, 0.4801], ["N", 0.8333, 1.0, 0.4801], ["N", 0.6667, 0.1667, 0.4801], ["N", 0.8333, 0.5, 0.4801], ["N", 0.0, 0.8333, 0.4801], ["N", 1.0, 0.3333, 0.4801], ["Ga", 0.1667, 0.6667, 0.4378], ["Ga", 0.3333, 1.0, 0.4378], ["Ga", 0.1667, 0.1667, 0.4378], ["Ga", 0.3333, 0.5, 0.4378], ["Ga", 0.5, 0.8333, 0.4378], ["Ga", 0.5, 0.3333, 0.4378], ["Ga", 0.6667, 0.6667, 0.4378], ["Ga", 0.8333, 1.0, 0.4378], ["Ga", 0.6667, 0.1667, 0.4378], ["Ga", 0.8333, 0.5, 0.4378], ["Ga", 0.0, 0.8333, 0.4378], ["Ga", 1.0, 0.3333, 0.4378], ["N", 0.0, 0.5, 0.424], ["N", 0.1667, 0.8333, 0.424], ["N", 0.0, 0.0, 0.424], ["N", 0.1667, 0.3333, 0.424], ["N", 0.3333, 0.6667, 0.424], ["N", 0.3333, 0.1667, 0.424], ["N", 0.5, 0.5, 0.424], ["N", 0.6667, 0.8333, 0.424], ["N", 0.5, 0.0, 0.424], ["N", 0.6667, 0.3333, 0.424], ["N", 0.8333, 0.6667, 0.424], ["N", 0.8333, 0.1667, 0.424], ["Ga", 0.0, 0.5, 0.3817], ["Ga", 0.1667, 0.8333, 0.3817], ["Ga", 0.0, 0.0, 0.3817], ["Ga", 0.1667, 0.3333, 0.3817], ["Ga", 0.3333, 0.6667, 0.3817], ["Ga", 0.3333, 0.1667, 0.3817], ["Ga", 0.5, 0.5, 0.3817], ["Ga", 0.6667, 0.8333, 0.3817], ["Ga", 0.5, 0.0, 0.3817], ["Ga", 0.6667, 0.3333, 0.3817], ["Ga", 0.8333, 0.6667, 0.3817], ["Ga", 0.8333, 0.1667, 0.3817], ["N", 0.1667, 0.6667, 0.3679], ["N", 0.3333, 1.0, 0.3679], ["N", 0.1667, 0.1667, 0.3679], ["N", 0.3333, 0.5, 0.3679], ["N", 0.5, 0.8333, 0.3679], ["N", 0.5, 0.3333, 0.3679], ["N", 0.6667, 0.6667, 0.3679], ["N", 0.8333, 1.0, 0.3679], ["N", 0.6667, 0.1667, 0.3679], ["N", 0.8333, 0.5, 0.3679], ["N", 0.0, 0.8333, 0.3679], ["N", 1.0, 0.3333, 0.3679], ["H", 0.3333, 1.0, 0.3458], ["H", 0.1667, 0.1667, 0.3458], ["H", 0.3333, 0.5, 0.3458], ["H", 0.5, 0.8333, 0.3458], ["H", 0.6667, 0.6667, 0.3458], ["H", 0.6667, 0.1667, 0.3458], ["H", 0.8333, 0.5, 0.3458], ["H", 0.0, 0.8333, 0.3458], ["H", 1.0, 0.3333, 0.3458], ["Ga", 0.9991, 0.5023, 0.0006], ["Ga", 0.1662, 0.8321, 0.0007], ["Ga", 0.0018, 0.9994, 0.9999], ["Ga", 0.1678, 0.3324, 0.0017], ["Ga", 0.3332, 0.6656, 0.0007], ["Ga", 0.3342, 0.1661, 0.0005], ["Ga", 0.4997, 0.4988, 0.9993], ["Ga", 0.6657, 0.8322, 0.0011], ["Ga", 0.4996, 0.9951, 0.001], ["Ga", 0.6642, 0.3299, 0.0001], ["Ga", 0.8282, 0.6623, 0.0001], ["Ga", 0.8301, 0.1646, 0.9978], ["N", 0.1678, 0.6671, 0.0143], ["N", 0.333, 0.9992, 0.0137], ["N", 0.167, 0.165, 0.0146], ["N", 0.335, 0.5002, 0.0142], ["N", 0.4998, 0.8306, 0.0154], ["N", 0.4979, 0.3332, 0.0142], ["N", 0.6648, 0.6639, 0.0137], ["N", 0.835, 0.0007, 0.0128], ["N", 0.6666, 0.163, 0.014], ["N", 0.8303, 0.4982, 0.0142], ["N", 0.9961, 0.8292, 0.0137], ["N", 0.9985, 0.3327, 0.0122], ["Ga", 0.1672, 0.667, 0.0562], ["Ga", 0.3336, 0.0002, 0.056], ["Ga", 0.167, 0.1662, 0.0563], ["Ga", 0.3344, 0.5006, 0.0561], ["Ga", 0.4999, 0.8331, 0.0566], ["Ga", 0.4997, 0.3335, 0.056], ["Ga", 0.6663, 0.6659, 0.056], ["Ga", 0.8338, 0.0007, 0.0555], ["Ga", 0.667, 0.1662, 0.0558], ["Ga", 0.8325, 0.4998, 0.056], ["Ga", 0.9991, 0.8327, 0.0559], ["Ga", 0.9992, 0.3329, 0.0555], ["N", 0.0, 0.5, 0.0699], ["N", 0.1667, 0.8333, 0.0699], ["N", 0.0, 0.0, 0.0699], ["N", 0.1667, 0.3333, 0.0699], ["N", 0.3333, 0.6667, 0.0699], ["N", 0.3333, 0.1667, 0.0699], ["N", 0.5, 0.5, 0.0699], ["N", 0.6667, 0.8333, 0.0699], ["N", 0.5, 0.0, 0.0699], ["N", 0.6667, 0.3333, 0.0699], ["N", 0.8333, 0.6667, 0.0699], ["N", 0.8333, 0.1667, 0.0699], ["Ga", 0.0, 0.5, 0.1122], ["Ga", 0.1667, 0.8333, 0.1122], ["Ga", 0.0, 0.0, 0.1122], ["Ga", 0.1667, 0.3333, 0.1122], ["Ga", 0.3333, 0.6667, 0.1122], ["Ga", 0.3333, 0.1667, 0.1122], ["Ga", 0.5, 0.5, 0.1122], ["Ga", 0.6667, 0.8333, 0.1122], ["Ga", 0.5, 0.0, 0.1122], ["Ga", 0.6667, 0.3333, 0.1122], ["Ga", 0.8333, 0.6667, 0.1122], ["Ga", 0.8333, 0.1667, 0.1122], ["N", 0.1667, 0.6667, 0.126], ["N", 0.3333, 1.0, 0.126], ["N", 0.1667, 0.1667, 0.126], ["N", 0.3333, 0.5, 0.126], ["N", 0.5, 0.8333, 0.126], ["N", 0.5, 0.3333, 0.126], ["N", 0.6667, 0.6667, 0.126], ["N", 0.8333, 1.0, 0.126], ["N", 0.6667, 0.1667, 0.126], ["N", 0.8333, 0.5, 0.126], ["N", 0.0, 0.8333, 0.126], ["N", 1.0, 0.3333, 0.126], ["Ga", 0.1667, 0.6667, 0.1683], ["Ga", 0.3333, 1.0, 0.1683], ["Ga", 0.1667, 0.1667, 0.1683], ["Ga", 0.3333, 0.5, 0.1683], ["Ga", 0.5, 0.8333, 0.1683], ["Ga", 0.5, 0.3333, 0.1683], ["Ga", 0.6667, 0.6667, 0.1683], ["Ga", 0.8333, 1.0, 0.1683], ["Ga", 0.6667, 0.1667, 0.1683], ["Ga", 0.8333, 0.5, 0.1683], ["Ga", 0.0, 0.8333, 0.1683], ["Ga", 1.0, 0.3333, 0.1683], ["N", 0.0, 0.5, 0.1821], ["N", 0.1667, 0.8333, 0.1821], ["N", 0.0, 0.0, 0.1821], ["N", 0.1667, 0.3333, 0.1821], ["N", 0.3333, 0.6667, 0.1821], ["N", 0.3333, 0.1667, 0.1821], ["N", 0.5, 0.5, 0.1821], ["N", 0.6667, 0.8333, 0.1821], ["N", 0.5, 0.0, 0.1821], ["N", 0.6667, 0.3333, 0.1821], ["N", 0.8333, 0.6667, 0.1821], ["N", 0.8333, 0.1667, 0.1821], ["Ga", 0.0, 0.5, 0.2244], ["Ga", 0.1667, 0.8333, 0.2244], ["Ga", 0.0, 0.0, 0.2244], ["Ga", 0.1667, 0.3333, 0.2244], ["Ga", 0.3333, 0.6667, 0.2244], ["Ga", 0.3333, 0.1667, 0.2244], ["Ga", 0.5, 0.5, 0.2244], ["Ga", 0.6667, 0.8333, 0.2244], ["Ga", 0.5, 0.0, 0.2244], ["Ga", 0.6667, 0.3333, 0.2244], ["Ga", 0.8333, 0.6667, 0.2244], ["Ga", 0.8333, 0.1667, 0.2244], ["N", 0.1667, 0.6667, 0.2382], ["N", 0.3333, 1.0, 0.2382], ["N", 0.1667, 0.1667, 0.2382], ["N", 0.3333, 0.5, 0.2382], ["N", 0.5, 0.8333, 0.2382], ["N", 0.5, 0.3333, 0.2382], ["N", 0.6667, 0.6667, 0.2382], ["N", 0.8333, 1.0, 0.2382], ["N", 0.6667, 0.1667, 0.2382], ["N", 0.8333, 0.5, 0.2382], ["N", 0.0, 0.8333, 0.2382], ["N", 1.0, 0.3333, 0.2382], ["H", 0.3333, 1.0, 0.2603], ["H", 0.1667, 0.1667, 0.2603], ["H", 0.3333, 0.5, 0.2603], ["H", 0.5, 0.8333, 0.2603], ["H", 0.6667, 0.6667, 0.2603], ["H", 0.6667, 0.1667, 0.2603], ["H", 0.8333, 0.5, 0.2603], ["H", 0.0, 0.8333, 0.2603], ["H", 1.0, 0.3333, 0.2603], ["Ti", 0.4978, 0.8096, 0.9436], ["Ti", 0.3267, 0.837, 0.6667], ["O", 0.8175, 0.6595, 0.9579], ["Ti", 0.5015, 0.1738, 0.674], ["O", 0.5275, 0.5556, 0.726], ["O", 0.2031, 0.1665, 0.9147], ["O", 0.8882, 0.7127, 0.795], ["O", 0.5366, 0.6892, 0.9146], ["O", 0.1636, 0.8259, 0.6442], ["Ti", 0.8776, 0.0212, 0.8475], ["O", 0.9374, 0.8903, 0.8542], ["O", 0.557, 0.1662, 0.8073], ["O", 0.3106, 0.9808, 0.911], ["O", 0.4676, 0.5095, 0.6472], ["O", 0.67, 0.4608, 0.8127], ["O", 0.7839, 0.5725, 0.7408], ["Ti", 0.5316, 0.3097, 0.7965], ["O", 0.7158, 0.8455, 0.6428], ["O", 0.9032, 0.4163, 0.8581], ["O", 0.8258, 0.6014, 0.8603], ["La", 0.6812, 0.6799, 0.8284], ["O", 0.6881, 0.8836, 0.858], ["O", 0.9998, 0.5526, 0.9628], ["Ti", 0.4388, 0.5994, 0.7551], ["Ti", 0.3327, 0.33, 0.9429], ["O", 0.2237, 0.0844, 0.759], ["O", 0.4389, 0.8314, 0.6948], ["O", 0.327, 0.6667, 0.7493], ["O", 0.5279, 0.3349, 0.7575], ["O", 0.7634, 0.2744, 0.9046], ["Ti", 0.9315, 0.2495, 0.789], ["O", 0.9735, 0.3186, 0.6931], ["Ti", 0.8126, 0.4567, 0.8888], ["O", 0.0854, 0.7688, 0.7509], ["O", 0.1878, 0.451, 0.8721], ["Ti", 0.8475, 0.8448, 0.6638], ["O", 0.0644, 0.1916, 0.8587], ["O", 0.4263, 0.9692, 0.8557], ["O", 0.2777, 0.9134, 0.7998], ["O", 0.3205, 0.6743, 0.6452], ["O", 0.8862, 0.5106, 0.6911], ["Ti", 0.5253, 0.9692, 0.7199], ["O", 0.0217, 0.851, 0.6864], ["O", 0.3093, 0.4174, 0.7628], ["O", 0.775, 0.7464, 0.903], ["O", 0.6324, 0.8992, 0.7375], ["Ti", 0.1517, 0.2779, 0.8931], ["O", 0.4916, 0.9641, 0.9617], ["La", 0.5388, 0.1514, 0.9305], ["O", 0.2707, 0.4976, 0.6978], ["Ti", 0.9048, 0.7376, 0.7572], ["O", 0.1467, 0.8385, 0.9608], ["O", 0.8612, 0.6954, 0.6453], ["O", 0.8076, 0.9257, 0.8108], ["O", 0.644, 0.3078, 0.9621], ["Ti", 0.4497, 0.9853, 0.8169], ["O", 0.466, 0.9853, 0.6452], ["O", 0.5445, 0.9045, 0.803], ["Ti", 0.6988, 0.8693, 0.8961], ["Ti", 0.156, 0.0013, 0.9368], ["Ti", 0.9602, 0.7721, 0.8778], ["O", 0.5029, 0.4844, 0.958], ["O", 0.5854, 0.7022, 0.7816], ["Ti", 0.0236, 0.3488, 0.849], ["O", 0.3434, 0.7376, 0.896], ["O", 0.8764, 0.0238, 0.6903], ["O", 0.1614, 0.3444, 0.6458], ["O", 0.1512, 0.1613, 0.6884], ["O", 0.8752, 0.2035, 0.6458], ["O", 0.1229, 0.7843, 0.8644], ["O", 0.0663, 0.2031, 0.7845], ["O", 0.0203, 0.287, 0.9134], ["O", 0.3479, 0.676, 0.9613], ["O", 0.6776, 0.301, 0.6482], ["Ti", 0.3729, 0.5861, 0.8862], ["O", 0.4764, 0.6059, 0.8569], ["Ti", 0.8588, 0.3647, 0.6672], ["O", 0.7455, 0.7572, 0.6972], ["O", 0.16, 0.7016, 0.69], ["Ti", 0.315, 0.5099, 0.6619], ["Ti", 0.7842, 0.901, 0.7193], ["O", 0.5354, 0.3207, 0.6955], ["Ti", 0.2418, 0.2434, 0.7769], ["O", 0.8709, 0.8847, 0.7508], ["La", 0.9202, 0.5368, 0.8135], ["Ti", 0.6047, 0.45, 0.7266], ["Ti", 0.0069, 0.6849, 0.6715], ["Ti", 0.834, 0.1623, 0.9196], ["O", 0.6589, 0.4684, 0.9086], ["O", 0.8663, 0.0368, 0.8942], ["O", 0.8214, 0.1582, 0.9577], ["Ti", 0.295, 0.8639, 0.8826], ["O", 0.9423, 0.4003, 0.7703], ["O", 0.0164, 0.0101, 0.6446], ["O", 0.6105, 0.124, 0.697], ["O", 0.982, 0.5063, 0.6438], ["O", 0.4116, 0.9795, 0.7463], ["O", 0.873, 0.1806, 0.8293], ["La", 0.1127, 0.533, 0.7274], ["Ti", 0.2455, 0.9343, 0.7622], ["O", 0.6433, 0.8117, 0.9618], ["O", 0.3378, 0.1554, 0.6466], ["Ti", 0.687, 0.9151, 0.7824], ["O", 0.032, 0.8497, 0.9147], ["O", 0.6312, 0.9742, 0.9151], ["Ti", 0.9902, 0.6829, 0.9434], ["O", 0.9551, 0.592, 0.907], ["O", 0.3346, 0.166, 0.9593], ["O", 0.0364, 0.0099, 0.9609], ["O", 0.3575, 0.2732, 0.8075], ["O", 0.2063, 0.3377, 0.9628], ["Ti", 0.0102, 0.2002, 0.6726], ["O", 0.3406, 0.4203, 0.9073], ["Ti", 0.6608, 0.6078, 0.9291], ["O", 0.3251, 0.0078, 0.6881], ["O", 0.074, 0.4327, 0.8162], ["O", 0.7833, 0.1021, 0.7721], ["Ti", 0.1778, 0.0325, 0.6717]]}, "definitions": "The barrier for holes is the channel's valence edge less the insulator's, and that for electrons is the insulator's conduction edge less the channel's. By our own rule, the glass's valence edge passes over one filled level for every 20 anions, which in oxides usually puts it 0.2 to 0.7 eV under the highest, and with nitrogen can put it further. Its conduction edge passes over up to as many empty levels that are spread over fewer than ten atoms.", "run_times": ["r²SCAN and HSE06 on the channel's crystal (4 atoms): 11 s on 16 vCPUs (Intel Xeon).", "melt, quench and vibrations of the glass with PET-MAD, 6 runs (103 atoms): 2,881 to 3,139 s each on 4 vCPUs (AMD EPYC).", "r²SCAN relaxation of the glass in the DFT code, 6 runs (103 atoms): 162 to 531 s each on 16 vCPUs (AMD EPYC, Intel Xeon).", "levels of the glass in the DFT code, once with HSE06 and twice with dielectric-dependent PBE0, 6 runs (103 atoms): 287 to 853 s each on 16 vCPUs (AMD EPYC, Intel Xeon).", "melt and quench of the insulator on the channel with PET-MAD, 10 runs (286 atoms): 755 to 1,679 s each on 16 vCPUs (AMD EPYC, Intel Xeon).", "r²SCAN relaxation of the stack in the DFT code, 10 runs (376 atoms): 482 to 861 s each on 16 vCPUs (AMD EPYC, Intel Xeon)."]}